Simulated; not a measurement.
{"material": "amorphous Al₇₄B₂₆ oxide", "family": "silicate glasses and oxynitrides", "design": {"base": "Al", "second": "B", "second_percent": 26, "third": null, "third_percent": 0, "fourth": null, "fourth_percent": 0, "nitrogen": 0}, "nominal_atomic_percent": {"Al": 29.6, "B": 10.4, "O": 60.0}, "method": "One cell of this glass, which learned potentials quenched from the melt and DFT then relaxed. One cell's values scatter about the glass's. Springs kept the hot anions from pairing. So fast a quench leaves more disorder than a real glass has, and the composition may really crystallise or unmix. VASP then calculated the cells in r²SCAN+rVV10 at one k-point, without spin. A cell counts as relaxed if no force is over 0.15 eV/Å. A learned potential proposes how the ions follow a strain or a field, and directions in which it slides are pinned. That can leave one cell's modulus a fifth too high. The moduli are Voigt's averages, an upper bound. Neighbours are counted within 1.32 times the cation's usual distance to its three nearest anions, and their means are over the cations. The mean bond length averages each kind of bond's median. The formation energy is from the elements' crystals and molecules, whose runs had their own cutoff and k-meshes, with no correction. The electrons' responses are plain r²SCAN's. The spectrum is of independent electrons on a finer mesh, with the empty bands raised by HSE06's shift. Tauc's line is fitted where α is 30,000 to 200,000 per cm, and no gap is given where it ends well below the cells' lowest transitions. The index is at 633 nm, from ε∞ in a finite field, with that spectrum's dispersion.", "check_against_measurements": {"summary": "Against measurements on dense films and bulk glasses of oxides and oxynitrides, this method's mean error, and its root-mean-square error in a change, were: density 1% low and 5% (45 cases); Young's modulus 18% low and 21% (29 cases); index 1% high and 3% (34 cases); dielectric constant κ 3% low and 37% (76 cases); Tauc gap 13% low and 23% (31 cases, and 1 with no value). Over amorphous materials of all sorts, they were 1% high and 2% for 50 bond lengths, and 1% high and 13% for 53 coordination numbers. No formation energy or thermal conductivity was compared.", "properties": {"density": {"bar": "met", "least_change_taken_as_resolved": "12%"}, "Young's modulus": {"bar": "missed, with an error in a change of 21% (23% among films), against a bar of 11% and 64% for predicting no change", "least_change_taken_as_resolved": "26%"}, "refractive index": {"bar": "missed, with an error in a change of 4.1% among films, against a bar of 3.5% and 19% for predicting no change", "least_change_taken_as_resolved": "7%"}, "dielectric constant κ": {"bar": "missed, with an error in a change of 37% (45% among films), against a bar of 15% and 90% for predicting no change", "least_change_taken_as_resolved": "45%"}, "Tauc gap": {"bar": "missed, with an error in a change of 23%, against a bar of 9% and 39% for predicting no change", "least_change_taken_as_resolved": "26%"}, "mean bond length": {"bar": "missed, with an error in a change of 2.7% among films, against a bar of 2% and 22% for predicting no change", "least_change_taken_as_resolved": "4%"}, "mean coordination number": {"bar": "missed, with an error in a change of 13% (15% among films), against a bar of 10% and 69% for predicting no change", "least_change_taken_as_resolved": "17%"}}}, "atoms_in_the_cell": {"Al": 29, "B": 11, "O": 60}, "density_g_per_cm3": 2.953, "youngs_modulus_gpa": 159.721, "mean_coordination": 4.3, "mean_bond_length_angstrom": 1.732, "formation_energy_ev_per_atom": -3.029, "static_dielectric_constant": 6.796, "refractive_index": 1.643, "tauc_gap_ev": 6.097, "bulk_modulus_gpa": 117.36, "shear_modulus_gpa": 62.726, "electronic_dielectric_constant": 2.663, "hse06_gap_between_levels_at_gamma_ev": 5.829, "failures": [], "structure_from_the_learned_potential": {"cubic_cell_side_angstrom": 10.174, "positions_angstrom": {"Al": [[2.849, 6.835, 3.518], [6.339, 7.369, 6.95], [3.1, 0.973, 5.778], [0.721, 0.322, 0.489], [4.77, 0.873, 3.612], [7.511, 5.325, 5.321], [4.882, 0.499, 0.176], [4.232, 6.074, 9.084], [8.926, 7.586, 0.07], [3.038, 8.456, 0.522], [5.876, 7.596, 3.967], [6.149, 7.597, 0.245], [9.652, 2.899, 0.282], [7.204, 4.748, 0.813], [8.667, 9.18, 7.545], [0.444, 5.009, 5.056], [5.623, 0.293, 6.966], [9.13, 6.104, 7.669], [2.822, 4.293, 7.217], [1.68, 4.242, 2.104], [9.083, 3.633, 3.217], [8.502, 1.114, 2.846], [1.524, 1.488, 3.47], [7.915, 0.21, 0.211], [0.763, 8.722, 2.369], [6.934, 2.564, 8.898], [4.613, 5.368, 2.057], [1.047, 7.6, 5.665], [5.527, 2.954, 5.952]], "B": [[0.837, 2.442, 6.363], [9.471, 9.208, 4.715], [9.673, 1.634, 8.475], [0.257, 5.32, 10.081], [3.886, 8.46, 5.666], [6.279, 3.464, 3.366], [3.985, 2.534, 2.119], [2.395, 7.174, 8.025], [3.891, 3.359, 9.956], [6.556, 9.247, 2.542], [3.623, 1.315, 8.452]], "O": [[7.47, 8.755, 10.008], [10.126, 1.823, 7.139], [9.647, 9.037, 6.068], [7.444, 2.599, 3.241], [8.959, 0.336, 8.668], [6.339, 4.036, 4.794], [8.701, 2.68, 8.93], [7.443, 5.828, 7.054], [2.527, 2.687, 2.478], [4.611, 6.588, 3.377], [1.656, 7.992, 7.319], [4.907, 6.233, 0.571], [9.946, 2.094, 3.351], [8.674, 3.928, 1.408], [0.479, 4.511, 3.294], [0.235, 8.372, 4.045], [9.886, 8.93, 0.905], [9.976, 5.091, 8.819], [5.02, 7.664, 5.713], [1.207, 3.828, 6.422], [4.091, 3.769, 6.261], [3.947, 9.626, 6.36], [0.572, 1.733, 9.498], [2.921, 1.718, 7.415], [6.501, 1.181, 9.925], [3.088, 0.678, 4.041], [7.572, 6.385, 0.34], [0.886, 4.153, 0.506], [5.54, 7.128, 8.512], [1.111, 0.261, 2.276], [4.399, 1.176, 1.793], [3.033, 6.042, 7.482], [1.758, 6.152, 4.748], [4.194, 3.594, 1.103], [6.244, 4.578, 2.393], [8.897, 4.385, 4.857], [4.927, 2.768, 3.298], [2.319, 7.937, 2.115], [6.904, 9.159, 7.04], [9.073, 7.69, 8.409], [2.826, 7.25, 9.367], [6.643, 7.935, 2.259], [4.578, 0.329, 8.491], [2.258, 9.872, 10.123], [5.121, 1.285, 5.414], [9.11, 1.285, 1.066], [10.019, 6.292, 6.182], [4.784, 8.915, 0.532], [2.842, 8.211, 4.85], [7.192, 0.117, 1.974], [6.338, 2.072, 7.311], [7.22, 6.961, 4.843], [0.084, 6.447, 0.589], [1.462, 1.724, 5.349], [8.65, 10.02, 4.074], [6.375, 3.975, 9.67], [3.576, 4.311, 9.038], [3.744, 2.026, 9.661], [2.873, 5.413, 2.336], [5.686, 9.485, 3.629]]}}, "structure_relaxed_by_dft": {"cubic_cell_side_angstrom": 10.153, "positions_angstrom": {"Al": [[2.85, 6.85, 3.504], [6.337, 7.284, 6.832], [3.069, 0.953, 5.753], [0.727, 0.328, 0.466], [4.763, 0.86, 3.592], [7.508, 5.22, 5.416], [4.886, 0.481, 0.183], [4.175, 6.024, 9.014], [8.874, 7.563, 0.077], [3.041, 8.429, 0.525], [5.892, 7.598, 4.032], [6.091, 7.549, 0.004], [9.648, 2.905, 0.263], [7.167, 4.743, 0.798], [8.625, 9.146, 7.537], [0.453, 5.017, 5.017], [5.597, 0.269, 6.947], [9.151, 6.058, 7.664], [2.784, 4.269, 7.193], [1.707, 4.236, 2.116], [9.077, 3.686, 3.155], [8.523, 1.16, 2.838], [1.524, 1.47, 3.444], [7.914, 0.194, 0.236], [0.717, 8.685, 2.342], [6.912, 2.555, 8.887], [4.625, 5.405, 2.034], [1.03, 7.596, 5.642], [5.502, 2.934, 5.966]], "B": [[0.797, 2.416, 6.312], [9.442, 9.222, 4.721], [9.634, 1.629, 8.442], [0.304, 5.313, 10.066], [3.812, 8.46, 5.652], [6.279, 3.463, 3.359], [3.986, 2.534, 2.113], [2.354, 7.163, 8.007], [3.861, 3.345, 9.939], [6.706, 9.215, 2.673], [3.609, 1.307, 8.432]], "O": [[7.419, 8.733, 9.984], [10.055, 1.824, 7.095], [9.624, 9.005, 6.069], [7.46, 2.633, 3.201], [8.916, 0.328, 8.655], [6.332, 3.995, 4.805], [8.675, 2.691, 8.906], [7.482, 5.651, 7.146], [2.53, 2.681, 2.489], [4.627, 6.694, 3.291], [1.625, 7.992, 7.3], [4.884, 6.211, 0.507], [9.971, 2.164, 3.287], [8.659, 3.957, 1.357], [0.475, 4.593, 3.246], [0.165, 8.345, 4.013], [9.839, 8.922, 0.865], [10.085, 5.082, 8.774], [4.925, 7.651, 5.695], [1.202, 3.797, 6.351], [4.126, 3.84, 6.286], [3.89, 9.611, 6.371], [0.578, 1.727, 9.447], [2.914, 1.733, 7.383], [6.501, 1.18, 9.934], [3.081, 0.667, 4.013], [7.51, 6.384, 0.33], [0.914, 4.138, 0.525], [5.513, 7.062, 8.41], [1.077, 0.243, 2.268], [4.39, 1.164, 1.779], [2.975, 6.019, 7.466], [1.783, 6.148, 4.747], [4.177, 3.596, 1.1], [6.232, 4.6, 2.395], [8.888, 4.393, 4.807], [4.943, 2.749, 3.281], [2.282, 7.91, 2.092], [6.87, 9.112, 7.012], [9.027, 7.647, 8.392], [2.808, 7.238, 9.345], [6.979, 7.914, 2.587], [4.575, 0.323, 8.479], [2.279, 9.858, 10.112], [5.072, 1.284, 5.412], [9.116, 1.301, 1.053], [9.989, 6.282, 6.153], [4.802, 8.857, 0.521], [2.764, 8.248, 4.821], [7.245, 0.113, 2.006], [6.324, 2.043, 7.304], [7.084, 6.885, 5.105], [0.056, 6.429, 0.594], [1.423, 1.664, 5.319], [8.663, 10.119, 4.14], [6.324, 3.956, 9.654], [3.52, 4.286, 9.014], [3.731, 2.011, 9.642], [2.905, 5.401, 2.366], [5.693, 9.48, 3.645]]}}, "run_times": ["melt and quench on the learned potential PET-MAD-S 1.6 (with VASP's single points, to correct its pressure), 6 runs (100 atoms): 2,738 to 7,703 s each on 4 vCPUs (AMD EPYC, Intel Xeon).", "r²SCAN+rVV10 relaxation in VASP, 6 runs (100 atoms): 159 to 470 s each on 16 vCPUs (AMD EPYC, Intel Xeon).", "r²SCAN response to a field in VASP, 4 runs (100 atoms): 273 to 833 s each on 16 vCPUs (AMD EPYC, Intel Xeon).", "r²SCAN+rVV10 force constants in VASP, 4 runs (100 atoms): 369 to 530 s each on 16 vCPUs (AMD EPYC, Intel Xeon).", "r²SCAN+rVV10 elastic constants in VASP, 6 runs (100 atoms): 475 to 776 s each on 16 vCPUs (AMD EPYC, Intel Xeon).", "HSE06 levels in VASP, 4 runs (100 atoms): 90 to 142 s each on 16 vCPUs (AMD EPYC, Intel Xeon).", "r²SCAN optical spectrum in VASP, 4 runs (100 atoms): 263 to 770 s each on 16 vCPUs (AMD EPYC, Intel Xeon)."]}